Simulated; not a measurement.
{"formula": "Tl4YNp3Se8", "space_group": "R-3m", "property": "effective masses", "method": {"name": "r²SCAN+rVV10 without spin–orbit coupling or phonons, as the bare bands' conductivity masses, averaged over each edge's carriers at 300 K", "program": "The DFT code and BoltzTraP2 26.3.1", "known_error": "We have no test on magnets or on f bands, whose masses depend strongly on the functional."}, "notes": ["A carrier's mass is the harmonic mean over directions.", "The distance to the next band is the least at one k-point, among the states within 0.1 eV of the edge.", "A density-of-states mass is that of one band with both spins which would hold as many carriers.", "Spin–orbit coupling splits a degenerate valence top, and can make the holes' density-of-states mass lighter.", "The moments are held in their order, which a real crystal may have lost at 300 K. Another order, even of nearly the same energy, can halve or double a heavy mass.", "The calculated cell is nearly 4 copies of a smaller one. That folds the bands, so the next band can be the same one, brought from another wavevector.", "In reality an actinide's 5f bands are much changed by spin–orbit coupling and by correlation, which are left out, so the figures for any edge that is made of them are only a rough guide.", "The remaining notes are on the crystal's structure and ground state.", "A partly filled 5f shell has several states in r²SCAN, and a calculation can end in one that is up to 0.1 eV per atom above the lowest, with another gap and another ranking of the magnetic orders.", "The ground state's moments on neptunium are the spins alone, without the orbital moments that spin–orbit coupling brings. The real moments on neptunium, and their order, may be quite different, or they may vanish.", "r²SCAN puts the filled 5f levels of neptunium too high and the empty ones too low, so the real gap may be much wider than r²SCAN's.", "The ground state's two gaps alone don't show whether spin–orbit coupling has inverted the bands.", "With spin–orbit coupling a gap in r²SCAN+rVV10 is usually too narrow, unless the bands are inverted, so it needn't be nearer the real one than the gap without.", "r²SCAN+rVV10 can choose the wrong magnetic order, or give one to a crystal that really has none."], "caution": "Some of these results are doubtful; see the notes after them.", "structure": {"cell": {"a": 8.477, "c": 22.921}, "sites": [["Tl", "3a", 0, 0, 0], ["Tl", "9e", 0.5, 0, 0], ["Y", "3b", 0, 0, 0.5], ["Np", "9d", 0.5, 0, 0.5], ["Se", "6c", 0, 0, 0.2368], ["Se", "18h", 0.1636, 0.8364, 0.5695]], "relaxed_in": "r²SCAN+rVV10", "starting_structure": "a calculated one from the Alexandria database"}, "values": {"electron_mass_mₑ": 0.95, "electron_masses_by_direction_mₑ": {"in the ab plane": 0.7, "along c": 3.4}, "electron_density_of_states_mass_mₑ": 1.1, "effective_density_of_conduction_states_at_300_K_per_cm3": 2.8e+19, "distance_to_the_next_conduction_band_of_its_spin_eV": 0.01, "distance_to_the_conduction_bottom_of_the_other_spin_eV": 0.35, "hole_mass_mₑ": 0.98, "hole_masses_by_direction_mₑ": {"in the ab plane": 0.68, "along c": 8.1}, "hole_density_of_states_mass_mₑ": 1.4, "effective_density_of_valence_states_at_300_K_per_cm3": 4.1e+19, "distance_to_the_next_valence_band_of_its_spin_eV": 0.0, "distance_to_the_valence_top_of_the_other_spin_eV": 0.75}, "ground_state": {"method": "r²SCAN+rVV10", "program": "dft", "energy_above_hull_meV_per_atom": 1, "magnetic_order": "ferromagnetic", "kind_of_order_is_decided_in_this_method": false}, "notes_on_the_results": {"notes": ["Two bands of one spin meet at the valence top, to within 5 meV.", "The gap of these bands, 0.94 eV, is well under HSE06's, 1.69, so their edges may be other states than the real ones, or have other shapes.", "The remaining notes are on the crystal's structure and ground state.", "The magnetic order is undecided, since the lowest states are too close to rank with confidence."]}, "run_times": {"this_property": ["r²SCAN+rVV10 single point with band energies, 6 runs (16 atoms, 100 k-points, spin-polarised): from 4.6 min (bands at 19 k-points) to 6.9 min (bands at 320 k-points) on 16 vCPUs (AMD EPYC), summing to 33 min.", "BoltzTraP2, band interpolation and Boltzmann transport (16 atoms, 17 bands, 560 irreducible k-points): 13 s on 4 vCPUs (AMD EPYC).", "Together these used 8.8 vCPU-hours."]}}